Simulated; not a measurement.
{"formula": "TaAgAu2", "space_group": "R3m", "property": "optical response and colour of a metal", "method": {"name": "r²SCAN", "program": "dft", "known_error": "In our tests on 21 metals, its reflectance near 633 nm missed the measured one by 4 percentage points in the median, but by 19 to 28 in copper, TiN and AuAl₂, and in an earlier test by 38 in VN."}, "notes": ["The spectrum is that of independent particles, without local fields or spin–orbit coupling. The free electrons' damping isn't calculated, but taken as 0.1 eV. The transitions between bands are smeared by 0.1 eV, and their lifetimes, which would smooth peaks and dips, are left out.", "A reflectance is a flat surface's at normal incidence, and the colour is that of its mirror reflection in daylight. They and ε are means over polarisations. The film is free-standing and has that mean ε, and the sunlight is AM1.5G. The sphere is far smaller than the wavelength, and a value for a range is a mean over photon energy.", "r²SCAN puts the filled d bands of Ag and Au too high, so any transitions from them begin too low, in a true metal by some tenths of an eV.", "The lowest plasmon is taken as the first energy at which ε₁ rises through zero with an ε₂ under 2, or under 5 if that zero is sharp. The strongest peak of energy loss can lie far higher. Over 8 eV ε₁ often grazes zero, so the plasmon can be many eV wide, and another zero could have counted. Its energy hasn't been tested against measurement."], "values": {"unscreened_plasma_energy_of_free_electrons_eV": 5.69, "least_unscreened_plasma_energy_over_polarisations_eV": 5.03, "polarisation_of_plasmon_and_onset": "across c", "lowest_plasmon_eV": 11.68, "interband_onset_eV": null, "reflectance_percent": {"450 nm": 55, "550 nm": 69, "633 nm": 73, "650 nm": 74}, "permittivity_at_633_nm": {"ε1": -18, "ε2": 22}, "interband_ε2": {"0.5 eV": 25, "0.75 eV": 44, "1 eV": 43, "1.25 eV": 49, "1.5 eV": 51, "2 eV": 20, "3 eV": 7.7, "5 eV": 7.7}, "plasmonic_quality_−ε1/ε2_at_633_nm": 0.81, "colour_CIELAB": {"L*": 87, "a*": 0, "b*": 12, "C*": 12}, "sunlight_absorbed_by_an_opaque_piece_percent": 32, "daylight_through_a_10_nm_film_percent": 26, "width_of_hyperbolic_range_eV": 0.0, "absorption_of_a_small_sphere_in_water_um2_per_um3": {"400 to 700 nm": 21, "700 to 1350 nm": 2.9}, "mean_interband_ε2_from_800_to_2500_nm": 44}, "structure": {"cell": {"a": 2.944, "c": 28.081}, "sites": [["Ta", "3a", 0, 0, 0], ["Ag", "3a", 0, 0, 0.167], ["Au", "3a", 0, 0, 0.5852], ["Au", "3a", 0, 0, 0.7482]], "relaxed_in": "r²SCAN", "starting_structure": "a calculated one from the Alexandria database"}, "ground_state": {"method": "r²SCAN", "program": "dft", "energy_above_hull_meV_per_atom": 110, "magnetic_order": "none"}, "notes_on_the_results": {"notes": ["The free electrons' plasma energy is 5.69 eV (6.0 across c and 5.0 along c). The plasmon is given for light polarised across c, where the crystal conducts best. That polarisation's ε₁ first rises through zero at 1.10 eV, but with an ε₂ of 41 that is too damped to count as a plasmon. The lowest zero that is sharp, or has little loss, is the plasmon at 11.68 eV.", "Up to 8 eV, the mean ε₂ of the transitions between bands has local peaks of 57 at 1.4 eV and 11 at 4.0 eV. For light polarised across c, the ε₂ of the transitions between bands is already over 1 at 0.3 eV, the lowest energy that is looked at, so no onset is given. A clear window, in which it stays under 1 just above the plasmon, is looked for only where the plasmon lies under 5 eV.", "Between 0.5 and 5 eV, a small sphere of it in water absorbs with its most prominent peak at 4.52 eV, where its cross-section for each volume is 63 μm² per μm³ and ε is −1.1 + 5.7i for the polarisation that absorbs most. The sphere's plasmon needs ε₁ near −3.5 and a small ε₂.", "From 4.60 eV to 7.06 eV, ε₁ is negative for one polarisation and positive for another, and that is the widest of several such stretches. But to count as hyperbolic it has to be larger in size than ε₂ in both, and no such range is 0.05 eV wide. Within that stretch it comes nearest at 5.36 eV, where ε is −2.9 + 7.2i across c and 3.5 + 8.4i along c."]}, "run_times": {"this_property": ["r²SCAN single point with independent-particle optics (4 atoms, 1,024 k-points, 63 bands, k·p interpolation between the k-points): 60 s on 4 vCPUs (Intel Xeon)."]}}